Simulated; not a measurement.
{"material": "amorphous Si₅₀Al₃₅Sr₁₅ oxynitride with 11% N", "nominal_atomic_percent": {"Al": 13.53, "N": 6.75, "O": 54.61, "Si": 19.32, "Sr": 5.8}, "how_its_cells_were_made": "The learned potential PET-MAD-S 1.6 cooled 6 melts of about 99 atoms (starting temperature 3800 to 4500 K) at 84 to 98 K/ps, with its pressure corrected to DFT's, to 45% of their starting temperature, and then to 300 K in a few ps. VASP, in r²SCAN+rVV10 without spin, then relaxed each glass's atoms and volume at 0 K. Springs kept the hot anions from pairing. So fast a quench leaves more disorder than a real glass has, and the composition may really crystallise or unmix.", "cell": "Number 6 of 6. One cell's values scatter about the glass's.", "atoms_in_the_cell": {"Al": 13, "N": 7, "O": 53, "Si": 19, "Sr": 6}, "structure": {"method": "A learned potential's quench, last relaxed in r²SCAN+rVV10 by our DFT code.", "cubic_cell_side_angstrom": 11.025, "positions_angstrom": {"Al": [[1.85, 2.46, 3.87], [7.45, 3.64, 9.35], [1.55, 9.62, 9.46], [8.81, 3.01, 0.91], [10.25, 10.34, 8.76], [7.17, 6.36, 2.83], [8.43, 7.79, 9.58], [7.65, 8.11, 5.45], [4.63, 2.2, 10.16], [10.72, 4.8, 8.08], [9.57, 2.19, 3.63], [5.94, 4.7, 0.46], [3.23, 3.62, 6.6]], "N": [[4.99, 1.25, 8.62], [6.69, 7.58, 9.98], [8.52, 2.13, 10.38], [0.11, 3.0, 4.03], [0.68, 9.8, 7.78], [7.06, 10.73, 3.75], [6.84, 7.91, 3.73]], "O": [[9.75, 0.95, 8.25], [2.23, 3.75, 5.1], [7.24, 3.55, 1.7], [2.21, 2.65, 7.66], [7.0, 9.06, 1.24], [8.73, 9.49, 5.56], [6.05, 9.42, 5.79], [4.51, 4.15, 1.42], [9.71, 0.69, 4.58], [8.99, 9.63, 2.86], [0.23, 5.7, 4.94], [0.38, 2.26, 9.62], [5.42, 2.54, 3.26], [4.57, 8.55, 0.5], [8.91, 9.38, 9.27], [9.4, 3.77, 8.66], [2.9, 2.91, 10.18], [7.14, 2.75, 7.76], [4.36, 10.72, 4.43], [4.87, 3.12, 6.52], [2.03, 0.93, 4.68], [6.88, 7.58, 7.0], [2.21, 9.43, 5.38], [2.59, 9.79, 1.65], [6.04, 6.5, 1.42], [7.68, 4.95, 10.78], [1.14, 4.65, 9.11], [4.86, 5.67, 10.32], [8.64, 6.32, 1.89], [11.01, 3.78, 6.64], [4.86, 9.55, 8.0], [6.15, 0.96, 6.08], [4.33, 7.61, 5.98], [2.15, 8.26, 10.4], [0.19, 10.46, 10.29], [9.96, 4.36, 0.75], [2.78, 7.15, 1.73], [9.53, 6.73, 10.39], [4.51, 1.54, 0.79], [8.03, 2.91, 4.19], [2.13, 7.64, 7.36], [0.08, 8.11, 5.67], [10.22, 6.3, 7.39], [5.92, 3.33, 10.26], [9.44, 1.75, 1.96], [4.7, 7.1, 8.22], [8.79, 6.71, 5.28], [2.8, 2.45, 2.45], [6.74, 5.24, 8.45], [3.3, 0.23, 6.84], [3.2, 5.28, 7.05], [6.57, 4.98, 3.79], [2.92, 10.75, 9.44]], "Si": [[5.79, 2.01, 7.3], [10.31, 6.72, 5.82], [6.03, 7.89, 0.48], [2.93, 8.47, 0.8], [7.35, 9.23, 2.84], [8.75, 10.48, 4.31], [4.04, 10.94, 8.28], [5.92, 10.83, 5.0], [3.0, 10.86, 5.32], [0.54, 4.14, 5.17], [9.02, 5.65, 0.48], [1.22, 8.78, 6.58], [6.8, 3.44, 3.26], [1.69, 3.11, 9.12], [4.36, 2.65, 1.99], [5.82, 6.32, 9.21], [9.74, 2.24, 9.27], [3.48, 6.8, 7.14], [5.47, 8.42, 7.0]], "Sr": [[3.93, 8.19, 3.55], [0.29, 1.22, 6.46], [2.58, 5.4, 0.17], [7.37, 4.72, 6.21], [8.94, 10.81, 0.52], [1.98, 0.78, 0.62]]}}, "density": {"method": "The volume that VASP's r²SCAN+rVV10 gave after the learned potential's quench.", "known_error": "It was 4% from the measured density (root mean square) in 45 oxide glasses and dense films.", "g_per_cm3": 2.92}, "thermal_conductivity": {"method": "Calculated by the harmonic theory of Allen and Feldman, in r²SCAN+rVV10 without spin, by our plane-wave PAW DFT code. That relaxed the cell's atoms again at its volume, to 0.003 eV/Å, and found its force constants by perturbation theory, at 500 eV and Γ. They were interpolated to 4×4×4 wavevectors, with the long-ranged forces of the Born charges. A mode's diffusivity sums its couplings to the others by the heat flux, and we gave that sum's delta function a Gaussian's standard deviation of 1.5 meV, which is four spacings of the lower half of the modes. The modes have Bose–Einstein statistics, and the structure is frozen at every temperature. Anharmonicity, the long free paths of sound waves, any electrons' heat and a film's interfaces are left out.", "known_error": "It usually reads low, and it failed its check on films. For about 55 bulk oxide glasses at room temperature, it gave a median 0.8 of the measured value, and 0.65 to 1.1 for eight in ten. About a quarter of those were measured as diffusivities, which we multiplied by our own heat capacities. For 19 oxide and nitride films the median was 0.8 too, but that range was 0.5 to 1.6, and it predicted the changes between one laboratory's films no better than assuming none. In–Zn and In–Ga–Zn oxides read 0.45 to 0.75, and no oxide of Hf or Zr could be checked. Other temperatures are nearly unchecked, and the cold values can be much lower still, as Si₃N₄'s was at 100 K.", "at_300_k_w_per_m_k": 0.775, "along_x_y_and_z_at_300_k_w_per_m_k": [0.73, 0.915, 0.682], "by_temperature_w_per_m_k": {"100 K": 0.364, "150 K": 0.519, "200 K": 0.631, "250 K": 0.714, "300 K": 0.775, "400 K": 0.859, "500 K": 0.91, "600 K": 0.943}}, "dielectric_response": {"method": "Perturbation theory in r²SCAN+rVV10 by our DFT code, on a shifted 2×2×2 mesh, with the ions' part from the harmonic modes at Γ. One soft mode can dominate that part in a cell.", "known_error": "These weren't themselves checked against measurements. In 356 oxide cells both constants were a median 2% above those of a method in VASP, whose static constant erred by about 25% against measured oxides. That one was 1.6 to 1.8 times too high for five of nine films with much La or Zr, and only 0.4 to 0.6 of the four highest measured constants, those of Nb₂O₅, SrTa₂O₆, LaLuO₃ and a bismuth borate.", "electronic_dielectric_constant": 2.59, "static_dielectric_constant": 6.6, "mean_born_charges_e": {"Al": 2.63, "N": -1.98, "O": -1.75, "Si": 3.04, "Sr": 2.45}}, "run_times": ["r²SCAN+rVV10 relaxation, perturbation theory with a field and Allen–Feldman sums in our DFT code (98 atoms): 344 s on 16 vCPUs (AMD EPYC)."]}